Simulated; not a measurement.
{"formula": "HfAgAu2", "space_group": "Pmmn", "property": "orbital make-up of the electronic states", "method": {"name": "r²SCAN, with Löwdin's projections of the states", "program": "our DFT code", "known_error": "In our tests on 61 crystals, our DFT code and VASP agreed within 0.05 eV on a centre and 1 point on a share nine times in ten, but another choice of orbitals often changes a share by 10 to 60% of itself, and typically moves a centre by 0.1 eV, or by 0.3 for an early metal's d and 0.7 for a metal's p."}, "notes": ["Our DFT code projects the states on free atoms' orbitals, made orthogonal by Löwdin's method, and our own script averages over energy, so counts and shares are approximate.", "A shell's centre is the mean energy of the middle 80% of its filled states, over all its element's atoms, and its marks are the means around their 10% and 90% points. Its count includes its share of the bonds, so a formally empty shell has one too.", "Energies are from the Fermi level, and states are counted down to −12 eV, or −17 for Hf 5d. A shell may have gaps between its marks, so its centre is a mean and needn't be a level. Weight in a distant band can pull a mark far out, and the centre too.", "Densities of states are of both spins, and are converged to about 5%, except beside narrow peaks and in dips. Those at the Fermi level are averaged over about 0.1 eV, so beside a steep edge they take in its tail.", "The rest of the states lies in shells that aren't named, such as most elements' outer s, or in no orbital, as between the atoms. Most metals' empty p shells aren't projected on, so their neighbours' counts and shares take in part of that weight.", "These states are calculated without spin–orbit coupling, which would split Au 5d and Hf 5d."], "structure": {"origin_choice": 2, "cell": {"a": 4.787, "b": 6.213, "c": 4.831}, "sites": [["Hf", "2a", 0.25, 0.25, 0.1799], ["Ag", "2b", 0.25, 0.75, 0.1831], ["Au", "4e", 0.25, 0.5039, 0.6842]], "relaxed_in": "r²SCAN", "starting_structure": "a calculated one from the Alexandria database"}, "values": {"filled_shells": {"Hf 5d": {"electrons_per_atom": 3.2, "centre_eV": -3.03, "lower_mark_eV": -6.7, "upper_mark_eV": -0.4}, "Ag 4d": {"electrons_per_atom": 9.8, "centre_eV": -5.22, "lower_mark_eV": -6.7, "upper_mark_eV": -3.7}, "Au 5d": {"electrons_per_atom": 9.6, "centre_eV": -5.2, "lower_mark_eV": -6.7, "upper_mark_eV": -3.6}}, "states_at_the_fermi_level_per_eV_per_atom": 0.41, "mean_states_per_eV_per_atom_in_ranges_from_the_fermi_level": {"−1.5 to 0 eV": 0.4, "−0.3 to 0 eV": 0.39, "0 to 0.3 eV": 0.41, "0 to 1.5 eV": 0.41}, "shares_at_the_fermi_level_percent": {"Hf 5d": 59, "Au 5d": 10, "Ag 4d": 3, "the rest": 28}, "states_at_the_fermi_level_per_eV_per_atom_of_its_element": {"Hf 5d": 0.96, "Ag 4d": 0.047, "Au 5d": 0.085}}, "ground_state": {"method": "r²SCAN", "program": "our DFT code", "energy_above_hull_meV_per_atom": 52, "magnetic_order": "none"}, "notes_on_the_results": {"notes": ["Within 1.5 eV of the Fermi level the density of states, per eV and atom and averaged over about 0.1 eV, is highest (0.63) at +1.45 eV. Within 1.5 eV of the Fermi level it is lowest (0.29) at +0.75 eV."]}, "run_times": {"this_property": ["Our DFT code, r²SCAN single point with density of states (8 atoms, 384 k-points, 2,156-point k-mesh for the density of states): 23 s on 16 vCPUs (AMD EPYC)."]}}